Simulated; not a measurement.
{"material": "amorphous SiO₂/largely crystalline HfO₂ with an oxide layer of 75% Mg and 25% Sc", "family": "dipole layers between amorphous silica and largely crystalline hafnia", "design": {"dopant": "Mg", "codopant": "Sc", "share": 25}, "added_cations_1e14_per_cm2": {"Mg": 5.44, "Sc": 1.81}, "method": "Learned potentials made this structure. NEP89 quenched the two films, and PET-MAD relaxed them, and then, with every mass set to 25 u, melted the middle of the stack at 5000 K, held it at 3200 K for 4.5 ps, cooled it to 1400 K in 9 ps and then to 100 K, and relaxed it. r²SCAN at 500 eV (PAW, Γ point, dipole correction) then relaxed it for up to 12 steps, towards 0.12 eV/Å. Atoms tagged 0 stayed where the potentials put them, and those tagged 2 moved as one body. The undoped stacks' and crystalline oxides' values were calculated beforehand in the DFT code, with the same PAW files. A threshold shift is the vacuum step of a blank, which is the same stack with a layer of HfO₂, less this stack's.", "check_against_measurements": "This method missed its check: for six elements, differences between mean shifts were 0.32 V off, where 0.25 was allowed and predicting no change gives 0.44. That supports a large change's direction, and not its size. The other quantities are unchecked. Measured with Sc alone, in other stacks: −0.05 V for a whole film of its oxide, with fixed charge taken out (Adachi et al., ECS Transactions 11(4), 157, 2007).", "limits": "There is no silicon channel, gate metal or fixed charge, and the layer was put at the interface by hand. The potentials have no explicit long-range electrostatics. PET-MAD's energies favour large dipoles more than r²SCAN's do, so it probably exaggerates differences between layers. The slab's free faces can set its gap. The melt's height is fixed by an assumed volume for each oxide, which the added thickness mostly repeats.", "note": "This is one small glass. Its step scatters from glass to glass by 0.6 to 1.2 V, depending on the layer, so only the mean of many is a prediction. A state's shares are as the DFT code divides it among the atoms, and another division would give other shares.", "zero_of_the_shifts": "The blank only adds HfO₂ to HfO₂, which should shift nothing, yet its vacuum step lies 0.26 ± 0.05 V from that of the stack with no layer, for an unknown cause. So the zero of these shifts is unsure by about that much, and those from the blank were mostly more negative than the measured ones.", "threshold_shift_of_all_cells_V": {"mean": -0.385, "standard_error": 0.079, "cells": 128, "mean_from_the_stack_with_no_layer": -0.121}, "r2SCAN": {"vacuum_step_hafnia_less_silica_eV": -0.52, "slab_gap_eV": 3.85, "highest_filled_state_shares": {"O": 0.96, "Si": 0.0, "Hf": 0.04, "Sc": 0.0, "Mg": 0.0}, "lowest_empty_state_shares": {"O": 0.57, "Si": 0.36, "Hf": 0.0, "Sc": 0.03, "Mg": 0.04}, "threshold_shift_V": -0.43, "largest_force_left_eV_per_angstrom": 0.055, "dopants": {"Mg": {"effective_coordination_number": 4.07, "oxygen_bond_angstrom": 1.991, "share_of_its_oxygens_on_Si": 0.45, "share_of_its_oxygens_on_Hf": 0.5}, "Sc": {"effective_coordination_number": 4.19, "oxygen_bond_angstrom": 2.024, "share_of_its_oxygens_on_Si": 0.67, "share_of_its_oxygens_on_Hf": 0.22}}, "Si_O_Si_bridges": 41, "oxygens_on_one_Si": 13, "O_O_bonds": 0}, "structure_from_the_learned_potentials": {"cell_angstrom": [10.5, 10.5, 28.0], "elements": "O O O O Si O O Si O O O Si O O Si O O Si O O O O O O O O O O Si O Si O Si O O Si O Si O O O O Si O Si O O Si O O Si Si Si O O Si O O O O O Si Si O Si Si O Si Si Si O O O O O O O O O O Hf Hf Hf Hf Hf O Hf O O Hf Hf O O O O O O O O Hf O O O Hf Hf O Hf O O Hf Hf O Hf O O Hf O O O O O O Hf O O Hf Hf Hf O O Hf Hf Hf O Hf O O O O O O O O O O O O O Sc Mg O Mg O O Mg Mg O Mg Mg O Sc", "tags": "01000010101100001000110010110110011101110110101010101000111111100011011021212121222121112212122222112212122111122221211112211211211122221111122111111111111111111", "positions_angstrom": [[1.927, 1.31, 7.591], [9.543, 6.655, 15.047], [3.949, 4.829, 5.82], [0.362, 1.265, 5.47], [1.901, 1.433, 5.958], [4.692, 8.739, 5.336], [6.214, 5.78, 12.653], [2.369, 4.428, 5.95], [5.901, 2.212, 15.468], [0.579, 6.617, 7.393], [0.539, 6.26, 11.78], [7.109, 4.801, 11.736], [9.398, 4.539, 7.171], [5.057, 4.369, 8.02], [8.849, 8.543, 6.015], [2.846, 0.21, 5.443], [1.022, 10.089, 11.989], [0.757, 1.27, 8.707], [10.086, 7.746, 5.294], [2.122, 8.178, 5.814], [2.975, 2.38, 14.824], [8.649, 5.188, 11.983], [7.41, 8.107, 5.382], [7.438, 3.297, 8.396], [5.463, 2.62, 10.123], [5.612, 6.641, 6.629], [4.577, 7.718, 9.255], [9.176, 7.759, 12.628], [5.364, 5.053, 6.589], [1.71, 6.952, 14.623], [5.965, 2.076, 11.62], [6.166, 9.104, 7.454], [8.04, 3.655, 6.919], [1.886, 3.536, 12.135], [0.171, 5.035, 9.456], [8.884, 8.248, 9.259], [9.86, 1.13, 7.903], [8.964, 7.951, 14.228], [4.757, 1.796, 12.647], [0.755, 2.311, 9.938], [2.357, 2.89, 5.396], [7.696, 9.208, 9.857], [5.22, 5.744, 13.923], [6.804, 4.389, 6.108], [0.538, 6.08, 15.326], [1.598, 4.3, 7.405], [2.325, 8.277, 10.548], [5.981, 8.136, 6.146], [6.926, 0.768, 11.43], [1.528, 5.65, 5.195], [6.57, 9.81, 10.847], [9.491, 1.085, 6.315], [6.098, 3.801, 9.176], [8.904, 10.156, 5.864], [3.611, 9.394, 7.642], [0.962, 7.053, 5.876], [6.929, 3.257, 12.192], [10.261, 8.751, 9.929], [8.746, 6.866, 10.098], [1.418, 10.46, 9.426], [6.551, 4.966, 10.214], [6.0, 8.623, 13.726], [3.309, 7.154, 10.034], [8.875, 8.168, 7.589], [4.966, 9.235, 8.532], [0.256, 5.11, 7.909], [3.063, 5.68, 10.429], [9.476, 6.517, 11.538], [3.306, 9.262, 6.042], [1.1, 9.383, 10.54], [5.299, 10.11, 9.823], [8.444, 2.309, 6.095], [2.526, 6.639, 22.743], [0.836, 3.184, 17.034], [2.522, 1.39, 22.746], [9.585, 2.746, 19.023], [6.024, 9.079, 22.802], [7.84, 5.26, 17.21], [4.271, 1.429, 20.792], [6.246, 7.949, 18.345], [9.525, 5.268, 21.272], [4.275, 2.682, 22.376], [0.776, 7.931, 22.373], [9.522, 4.132, 17.606], [7.773, 7.932, 22.373], [8.207, 2.744, 16.913], [0.79, 7.033, 18.664], [9.637, 0.194, 19.065], [7.774, 1.432, 20.791], [0.775, 2.681, 22.374], [0.85, 1.683, 18.691], [2.525, 9.08, 22.805], [2.475, 0.301, 19.12], [0.776, 4.153, 20.985], [0.77, 1.431, 20.79], [2.525, 3.831, 22.803], [9.523, 6.636, 22.744], [7.772, 6.682, 20.789], [4.349, 3.502, 17.304], [2.536, 9.659, 17.434], [6.023, 6.638, 22.744], [9.525, 3.827, 22.797], [9.724, 9.226, 14.948], [2.527, 0.018, 21.277], [9.655, 9.604, 17.251], [6.024, 1.389, 22.746], [6.024, 5.268, 21.273], [3.804, 5.084, 13.495], [0.924, 8.409, 17.12], [7.647, 6.617, 18.693], [4.443, 1.883, 18.716], [7.774, 9.405, 20.986], [6.024, 0.018, 21.276], [9.525, 9.076, 22.797], [6.025, 3.83, 22.8], [7.83, 1.448, 18.594], [4.272, 6.679, 20.787], [9.309, 7.942, 18.374], [4.894, 7.398, 14.094], [2.561, 2.824, 18.908], [6.159, 8.835, 12.098], [4.274, 4.153, 20.986], [4.274, 7.93, 22.374], [0.461, 1.399, 13.817], [5.985, 0.344, 19.145], [7.775, 2.682, 22.374], [4.412, 1.037, 15.076], [6.324, 3.734, 16.644], [4.274, 9.403, 20.987], [2.344, 5.507, 19.118], [2.585, 4.366, 17.504], [4.342, 7.021, 18.54], [9.526, 0.018, 21.274], [0.778, 9.404, 20.987], [2.525, 5.268, 21.273], [7.774, 4.154, 20.985], [6.279, 2.78, 18.588], [7.794, 10.399, 17.203], [5.894, 5.595, 19.153], [2.564, 8.074, 18.938], [9.624, 5.504, 19.147], [9.525, 1.386, 22.746], [0.774, 6.679, 20.789], [0.638, 5.732, 16.952], [4.216, 8.561, 17.064], [4.214, 0.658, 17.093], [3.578, 6.077, 16.902], [0.749, 0.459, 17.04], [0.949, 10.083, 14.104], [1.604, 4.143, 10.258], [2.642, 9.812, 15.228], [3.392, 7.666, 15.458], [5.454, 9.907, 14.473], [5.862, 5.103, 15.219], [3.521, 3.171, 13.138], [0.838, 1.779, 11.91], [7.368, 8.114, 14.436], [5.912, 9.668, 17.501], [1.067, 2.702, 15.069], [0.737, 4.63, 14.593], [1.809, 5.409, 12.96]]}, "structure_after_r2SCAN": {"cell_angstrom": [10.5, 10.5, 28.0], "elements": "O O O O Si O O Si O O O Si O O Si O O Si O O O O O O O O O O Si O Si O Si O O Si O Si O O O O Si O Si O O Si O O Si Si Si O O Si O O O O O Si Si O Si Si O Si Si Si O O O O O O O O O O Hf Hf Hf Hf Hf O Hf O O Hf Hf O O O O O O O O Hf O O O Hf Hf O Hf O O Hf Hf O Hf O O Hf O O O O O O Hf O O Hf Hf Hf O O Hf Hf Hf O Hf O O O O O O O O O O O O O Sc Mg O Mg O O Mg Mg O Mg Mg O Sc", "tags": "01000010101100001000110010110110011101110110101010101000111111100011011021212121222121112212122222112212122111122221211112211211211122221111122111111111111111111", "positions_angstrom": [[1.927, 1.31, 7.591], [9.361, 6.833, 14.769], [3.949, 4.829, 5.82], [0.362, 1.265, 5.47], [1.901, 1.433, 5.958], [4.692, 8.739, 5.336], [6.075, 6.042, 12.406], [2.369, 4.428, 5.95], [5.676, 2.5, 15.144], [0.579, 6.617, 7.393], [0.368, 6.568, 11.632], [7.012, 4.96, 11.671], [9.398, 4.539, 7.171], [5.057, 4.369, 8.02], [8.849, 8.543, 6.015], [2.846, 0.21, 5.443], [0.947, 10.115, 11.939], [0.757, 1.27, 8.707], [10.086, 7.746, 5.294], [2.122, 8.178, 5.814], [2.766, 2.611, 14.549], [8.547, 5.334, 11.958], [7.41, 8.107, 5.382], [7.438, 3.297, 8.396], [5.398, 2.702, 10.084], [5.612, 6.641, 6.629], [4.622, 7.751, 9.274], [8.901, 7.978, 12.43], [5.364, 5.053, 6.589], [1.517, 7.203, 14.271], [5.88, 2.212, 11.59], [6.166, 9.104, 7.454], [8.04, 3.655, 6.919], [1.8, 3.692, 11.941], [0.17, 5.036, 9.453], [8.846, 8.343, 9.225], [9.86, 1.13, 7.903], [8.73, 8.134, 14.03], [4.598, 1.913, 12.518], [0.76, 2.363, 9.859], [2.357, 2.89, 5.396], [7.765, 9.431, 9.81], [5.042, 6.032, 13.646], [6.804, 4.389, 6.108], [0.378, 6.313, 14.989], [1.598, 4.3, 7.405], [2.362, 8.338, 10.532], [5.981, 8.136, 6.146], [6.89, 0.95, 11.386], [1.528, 5.65, 5.195], [6.583, 9.995, 10.76], [9.491, 1.085, 6.315], [6.105, 3.83, 9.149], [8.904, 10.156, 5.864], [3.611, 9.394, 7.642], [0.962, 7.053, 5.876], [6.736, 3.452, 12.205], [10.275, 8.714, 9.859], [8.567, 6.959, 10.001], [1.399, 10.467, 9.421], [6.558, 5.032, 10.117], [5.856, 8.837, 13.575], [3.313, 7.208, 9.988], [8.875, 8.168, 7.589], [4.966, 9.235, 8.532], [0.256, 5.11, 7.909], [3.004, 5.724, 10.272], [9.296, 6.691, 11.45], [3.306, 9.262, 6.042], [1.071, 9.378, 10.524], [5.306, 10.219, 9.734], [8.444, 2.309, 6.095], [2.32, 6.949, 22.337], [0.619, 3.45, 16.68], [2.316, 1.7, 22.34], [9.371, 3.034, 18.647], [5.818, 9.389, 22.396], [7.646, 5.532, 16.834], [4.065, 1.739, 20.386], [6.065, 8.239, 17.936], [9.319, 5.578, 20.865], [4.068, 2.993, 21.97], [0.569, 8.241, 21.967], [9.314, 4.407, 17.236], [7.567, 8.242, 21.967], [8.005, 3.015, 16.536], [0.601, 7.319, 18.279], [9.447, 0.495, 18.672], [7.567, 1.742, 20.385], [0.568, 2.991, 21.968], [0.643, 1.968, 18.289], [2.319, 9.39, 22.399], [2.252, 0.604, 18.737], [0.57, 4.463, 20.579], [0.564, 1.741, 20.384], [2.319, 4.141, 22.397], [9.317, 6.946, 22.338], [7.566, 6.992, 20.383], [4.155, 3.8, 16.957], [2.352, 9.924, 17.095], [5.816, 6.948, 22.337], [9.318, 4.137, 22.391], [9.458, 9.432, 14.701], [2.321, 0.328, 20.87], [9.442, 9.882, 16.903], [5.818, 1.7, 22.34], [5.818, 5.578, 20.866], [3.661, 5.336, 13.191], [0.734, 8.683, 16.732], [7.447, 6.909, 18.292], [4.237, 2.181, 18.335], [7.568, 9.715, 20.58], [5.818, 0.328, 20.87], [9.319, 9.386, 22.391], [5.819, 4.14, 22.394], [7.623, 1.733, 18.201], [4.066, 6.99, 20.38], [9.112, 8.221, 17.993], [4.678, 7.665, 13.79], [2.346, 3.116, 18.527], [6.119, 9.022, 11.973], [4.068, 4.463, 20.58], [4.068, 8.24, 21.967], [0.231, 1.575, 13.585], [5.784, 0.634, 18.74], [7.569, 2.993, 21.968], [4.229, 1.278, 14.747], [6.134, 4.017, 16.322], [4.068, 9.713, 20.581], [2.173, 5.807, 18.727], [2.382, 4.639, 17.129], [4.148, 7.297, 18.149], [9.32, 0.328, 20.868], [0.572, 9.714, 20.581], [2.319, 5.578, 20.867], [7.568, 4.464, 20.578], [6.085, 3.073, 18.235], [7.603, 10.685, 16.821], [5.687, 5.882, 18.737], [2.367, 8.369, 18.565], [9.427, 5.798, 18.748], [9.319, 1.696, 22.34], [0.567, 6.989, 20.383], [0.492, 5.986, 16.604], [4.026, 8.834, 16.712], [3.996, 0.928, 16.752], [3.361, 6.362, 16.51], [0.555, 0.725, 16.616], [0.742, 10.276, 13.982], [1.702, 4.121, 10.03], [2.516, 10.043, 14.894], [3.164, 7.944, 15.126], [5.37, 10.135, 14.328], [5.675, 5.41, 14.942], [3.433, 3.414, 12.938], [0.772, 1.933, 11.784], [7.148, 8.223, 14.336], [5.72, 9.952, 17.08], [0.858, 2.915, 14.763], [0.59, 4.858, 14.277], [1.666, 5.607, 12.662]]}, "run_times": ["melt and quench of 2 cells with the learned potential PET-MAD, 64 runs (161 atoms): 1,972 to 5,791 s each on 4 vCPUs (AMD EPYC, Intel Xeon).", "r²SCAN relaxation, 128 runs (161 atoms): 85 to 767 s each on 16 vCPUs (AMD EPYC, Intel Xeon).", "HSE06 single point, 4 runs (161 atoms): 411 to 1,130 s each on 16 vCPUs (AMD EPYC, Intel Xeon)."]}